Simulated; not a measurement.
{"formula": "NiCu", "space_group": "Pmmn", "property": "surface energy and work function", "of": {"face": "(0 1 2)", "termination": "NiCu, with NiCu at 2.04 Å beneath it as cut"}, "method": {"name": "r²SCAN on a slab", "program": "dft", "known_error": "In our r²SCAN tests on four faces of Fe and Ni, work functions were 0.25 to 1.0 eV too low, and Fe's mean surface energy matched measurement; other magnets' are untested."}, "notes": ["The slab was started in the crystal's magnetic order, and no other was tried at the face.", "The surface stress is rough: in our test on one face of a metal, it went from 0.8 to 1.9 N/m with the mesh and the thickness.", "The moments are sizes, for each element's outermost atoms, however deep those lie. Each is within a sphere whose radius is about 0.4 of its atom's shortest bond, so a change in that bond at the face changes the value by that alone.", "The cut breaks 37.3 Ni–Cu (2.46 to 2.55 Å), 9.3 Cu–Cu (2.49 Å) and 9.3 Ni–Ni (2.45 Å) bonds per nm², for the two new faces together.", "The slab is bare and stoichiometric. A learned potential (PET-OMat) chose its cut and starting positions, from which r²SCAN relaxed it. A reconstruction may have been missed, and no other thickness was tried.", "The remaining notes are on the crystal's structure and ground state.", "r²SCAN can give a metal moments that are too large, or that the real one lacks, and can choose the wrong order."], "caution": "The crystal's structure or ground state is in some doubt; see the notes after the results.", "values": {"surface_energy_J_per_m2": 1.83, "work_function_eV": 4.95, "tensile_surface_stress_averaged_over_directions_N_per_m": 2.0, "outer_atoms_move_out_from_slab_middle_A": {"Ni": -0.06, "Cu": 0.02}, "moment_within_spheres_of_topmost_atoms_μB": {"Ni": 0.72}, "their_moment_within_spheres_in_the_crystal_μB": {"Ni": 0.59}}, "structure": {"origin_choice": 2, "cell": {"a": 2.492, "b": 3.501, "c": 5.01}, "sites": [["Ni", "2a", 0.25, 0.25, 0.1173], ["Cu", "2a", 0.25, 0.25, 0.6258]], "relaxed_in": "r²SCAN", "starting_structure": "a calculated one from the Alexandria database", "slab": {"atoms": 48, "thickness_A": 12.2, "surface_cell": {"a": 2.49, "b": 17.22, "gamma": 90.0}}}, "ground_state": {"method": "r²SCAN", "program": "dft", "energy_above_hull_meV_per_atom": 49, "magnetic_order": "antiferromagnetic", "kind_of_order_is_decided_in_this_method": false}, "notes_on_the_results": {"notes": ["The remaining notes are on the crystal's structure and ground state.", "Another structure of this formula, one from the Materials Project in space group R-3m, lies 10 meV per atom below the crystal.", "The magnetic order is undecided, since the lowest states are too close to rank with confidence."]}, "run_times": {"this_property": ["The learned potential PET-OMat, first guess at the structure, which DFT may not use (8 atoms): 10 s on 4 vCPUs (AMD EPYC).", "The learned potential PET-OMat, screening and relaxations of candidate slabs, 3 runs (at most 96 atoms): from 20 s (1 face) to 73 s (12 faces) on 16 vCPUs (Intel Xeon), summing to 2.1 min.", "r²SCAN relaxation in a fixed cell, 3 runs (spin-polarised, cell with vacuum, 4 steps): from 62 s (16 atoms, 165 k-points) to 2.0 min (48 atoms, 45 k-points) on 16 vCPUs (Intel Xeon), summing to 4.5 min.", "r²SCAN single point, 6 runs (spin-polarised): from 25 s (8 atoms, 2,816 k-points) to 4.5 min (48 atoms, 88 k-points, cell with vacuum) on 16 vCPUs, summing to 9.1 min.", "Together these used 4.2 vCPU-hours.", "These runs were for 3 cuts of its faces together."]}}